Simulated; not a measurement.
{"formula": "Ba5V2O4S8", "space_group": "Cmce", "property": "refractive index and optical absorption", "method": {"name": "r²SCAN by independent particles, moved to HSE06's gap, without excitons, local fields, phonons or spin–orbit coupling", "program": "dft", "known_error": "In our tests on 54 crystals with direct gaps over 1.2 eV, it missed the refractive index measured below the gap by 3% on average, while Abbe numbers were about a quarter too high, and absorption near the edge was often only half the measured."}, "notes": ["The onsets share the error of HSE06's gap. In our tests on 25 oxides of early transition metals to which it gave 2 to 4 eV, HSE06 missed the measured gap, mostly an edge of absorption, by 0.4 eV on average, and was usually too wide.", "Coordinates of k are in the reciprocal axes of the conventional cell.", "The remaining notes are on the crystal's structure and ground state.", "The gap in r²SCAN is typically 20 to 30% too narrow, by our tests."], "values": {"refractive_index_at_long_wavelengths": 2.23, "electronic_permittivity": 4.98, "refractive_index_at_589_nm": 2.42, "refractive_index_at_589_nm_by_polarisation": {"along a": 2.66, "along b": 2.38, "along c": 2.21}, "birefringence_at_long_wavelengths": 0.309, "birefringence_at_589_nm": 0.456, "abbe_number": null, "onset_of_direct_absorption_at_1_per_μm_eV": 2.29, "onset_above_band_gap_eV": 0.16, "onset_of_direct_absorption_at_10_per_μm_eV": 2.87, "direct_absorption_at_589_nm_per_μm": 0, "efficiency_of_an_ideal_solar_cell_0.5_μm_thick_by_direct_absorption_percent": 15.5}, "structure": {"cell": {"a": 9.867, "b": 18.455, "c": 10.089}, "sites": [["Ba", "4a", 0, 0, 0], ["Ba", "8e", 0.25, 0.195, 0.25], ["Ba", "8f", 0, 0.108, 0.5861], ["V", "8f", 0, 0.2148, 0.974], ["O", "8f", 0, 0.2072, 0.3907], ["O", "8f", 0, 0.2407, 0.1326], ["S", "16g", 0.1073, 0.0392, 0.3007], ["S", "16g", 0.1796, 0.1506, 0.9291]], "relaxed_in": "r²SCAN", "starting_structure": "a calculated one from the Open Quantum Materials Database"}, "ground_state": {"method": "r²SCAN", "program": "dft", "energy_above_hull_meV_per_atom": 0, "magnetic_order": "none"}, "notes_on_the_results": {"notes": ["Every transition is moved up by 0.76 eV, which makes the least direct gap 2.15 eV, as in HSE06. The band gap in HSE06 is 2.13 eV, and without phonons nothing is absorbed between the two.", "The transition across r²SCAN's least direct gap, at the zone-boundary point k = (0, 1, 0), is forbidden or nearly so: its Kane energy 2|p|²/m is under 0.01 eV. The first transition at that point whose mean Kane energy is 1 eV or more lies 2.83 eV higher.", "The polarisations' onsets lie close together: their spread, from where one reaches 1 per μm to where all do, is 0.05 eV.", "Up to 9 eV, the mean ε₂, smoothed by 0.1 eV, has 5 peaks, of which the lowest in energy and the most prominent are 1.7 at 2.9 eV, 4.5 at 4.1 eV, 6.9 at 6.4 eV and 5.1 at 8.4 eV.", "The mean index rises by 0.1653 from 656 to 486 nm, for an Abbe number of 8.6, which doesn't count, since the crystal absorbs at or near those wavelengths.", "Sunlight (AM1.5G) offers 12.0 mA/cm² above the band gap of 2.13 eV, of which a film 500 nm thick on a mirror, with no reflection at its front, absorbs 9.3. With only the radiative loss of a perfect absorber with that gap, a film's efficiency would be 15.5%."]}, "run_times": {"this_property": ["HSE06 single point with band energies (38 atoms, 8 k-points, bands at 4 k-points): 46 s on 32 vCPUs (AMD EPYC).", "r²SCAN single point with independent-particle optics (38 atoms, 3×3×3 k-mesh, 386 bands, k·p interpolation between the k-points): 71 s on 16 vCPUs (AMD EPYC).", "r²SCAN single point with independent-particle optics (38 atoms, 3×3×3 k-mesh, 1 k-point for the optics, 126 empty bands): 33 s on 16 vCPUs (AMD EPYC).", "Together these used 52 vCPU-minutes."]}}